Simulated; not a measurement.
{"formula": "C10H8CdCl2I2N2", "space_group": "P2_1/c", "property": "band gap", "method": {"name": "HSE06, without phonons or spin–orbit coupling, but for the values that name the coupling", "program": "dft", "known_error": "In our tests on 150 semiconductors to which it gave 1 to 4 eV, HSE06 missed the measured gap by 0.3 eV on average, and was up to about 1 eV too narrow in ionic ones."}, "notes": ["HSE06's band edges were sought on its k-mesh, at points where the ground state's bands lie at or near their edges, and where its own levels pointed to a narrower gap. So a place that symmetry doesn't fix is usually taken from those bands, and is only rough.", "The change that spin–orbit coupling makes to the gap is from HSE06 made self-consistent with it.", "In our tests on 16 gaps under 4 eV, HSE06 with the coupling was 0.2 eV narrower than measured on average, and it can be 1 eV narrower in an ionic crystal.", "Coordinates of k are in the reciprocal axes of the conventional cell."], "caution": "The crystal's structure or ground state is in some doubt; see the notes after the results.", "structure": {"cell": {"a": 4.112, "b": 15.01, "c": 11.999, "beta": 92.63}, "sites": [["N", "4e", 0.0082, 0.1587, 0.0443], ["H", "4e", -0.0307, 0.0894, 0.6127], ["H", "4e", 0.2345, 0.7032, 0.7555], ["H", "4e", 0.1952, 0.636, 0.3044], ["H", "4e", 0.2166, 0.1943, 0.897], ["Cd", "2a", 0, 0, 0], ["C", "4e", 0.1304, 0.7235, 0.8328], ["C", "4e", -0.0187, 0.16, 0.5942], ["C", "4e", 0.1108, 0.687, 0.36], ["C", "4e", 0.118, 0.2191, 0.9734], ["C", "4e", 0.1108, 0.1903, 0.4964], ["I", "4e", 0.5112, 0.5314, 0.6739], ["Cl", "4e", 0.2648, 0.1162, 0.4016]], "relaxed_in": "r²SCAN+rVV10", "starting_structure": "a measured one from the Crystallography Open Database"}, "values": {"band_gap_eV": 3.56, "gap_type": "indirect", "valence_top_at": "Γ", "conduction_bottom_at": "near k = (0.42, 0, −0.13)", "least_direct_gap_eV": 3.77, "least_direct_gap_at": "Γ", "band_gap_with_spin_orbit_eV": 3.46, "least_direct_gap_with_spin_orbit_eV": 3.67}, "ground_state": {"method": "r²SCAN+rVV10", "program": "dft", "energy_above_hull_meV_per_atom": 305, "band_gap_eV": 2.81, "band_gap_with_spin_orbit_eV": 2.71, "magnetic_order": "none"}, "notes_on_the_results": {"notes": ["The remaining notes are on the crystal's structure and ground state.", "Its cell's c ends 8% shorter than in the measured structure from which it began. The calculation leaves out thermal and zero-point expansion."]}, "run_times": {"this_property": ["HSE06 single point with band energies (50 atoms, 12 k-points, bands at 7 k-points): 54 s on 32 vCPUs (AMD EPYC).", "HSE06 single point with band energies (50 atoms, 6 k-points, bands at 1 k-point): 26 s on 16 vCPUs (AMD EPYC).", "HSE06+SOC single point with band energies (50 atoms, 6 k-points, bands at 1 k-point): 88 s on 32 vCPUs (AMD EPYC).", "Together these used 83 vCPU-minutes."]}}